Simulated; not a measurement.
{"property": "formation energy and charge levels of a defect in a 2D semiconductor or insulator", "host": "monolayer WS₂ (2H)", "formula": "WS2", "defect": "Se on a site of S", "symbol": "Se_S", "series": ["Atoms on a site of S, in monolayer WS₂, with what is put in changing", "Monolayers with Se on the site of an anion, with the host changing", "Se_S in monolayer WS₂, with the biaxial strain changing"], "method": "Plane-wave PAW DFT in our DFT code, on a free-standing monolayer that repeats only in its plane, with no symmetry and no vibrations. r²SCAN+rVV10 made 52 rough relaxations in a cell of 48 sites at one k-point, from different sites, remade bonds, random moves and net spins, and from the lowest neutral shapes among 120 relaxations in the learned potential PET-MAD and in another. r²SCAN+rVV10 relaxed the lowest few at each charge in the main cell of 108 sites at Γ, and HSE06, which has no dispersion here, relaxed the lowest few of those, and each charge's shape at the next. r²SCAN+rVV10 also tried HSE06's lowest. rev-vdW-DF2 relaxed only r²SCAN+rVV10's lowest, or failing that HSE06's. Each of these three functionals has its own lattice, which is held. Forces were brought under 0.025 eV/Å. The charges from −2 to +2 were tried. The screened hybrid is a single point on HSE06's structure. It is r²SCAN with a share of exact exchange that follows the sheet's calculated screening, from 7% at short range to 100% at long range. Spin–orbit coupling is only in the values that name it, which are single points with any moment along the normal. Each listed charge's lowest state in the main cell was tested by our DFT code's search for lower electronic states. A charged cell is corrected to a lone defect by our own form of the dielectric-slab correction (after Komsa and others, Phys. Rev. X 4, 031044), with r²SCAN+rVV10's static polarisabilities and the far atoms' potentials.", "lab_check_and_known_error": "This kind missed its lab check for levels, sites and ionisation energies, and passed it for the type of doping. The levels were measured by tunnelling in Mo and W dichalcogenides on substrates, while these sheets are free, and are themselves uncertain by 0.1 to 0.35 eV. With spin–orbit shifts added, HSE06's one-electron levels missed 21 measured depths by 0.30 eV on average (14% of the gap, against a mark of 10%), mostly by being shallower, and ordered 87% of clearly different pairs rightly. Its charge transition levels missed 12 by 0.29 eV (15%), the screened hybrid's by 0.27 (14%), and both ordered only 55% rightly. HSE06 had the measured type of doping in 24 of 26 cases, and the site, shape or spin in 10 of 14, some of them measured on thicker crystals, and two hosts' ionisation energies missed by 3% on average. Before doubtful measurements were set aside those were 25 of 29, 10 of 15 and, for three hosts, 6%. No formation energy was checked against a measurement. In r²SCAN+rVV10, and mostly in Mo and W dichalcogenides, a cell about twice as large moved formation energies and levels by 0.02 eV on average (under 1% of the mean energy or gap), though a shallow carrier's can move by 0.2. In that functional VASP repeated 49 formation energies to 0.02 eV on average (0.7% of their mean size), and 99 levels to under 0.01 eV (0.3% of the gap). In 59 cases from across this kind, a search with three times the starts found an HSE06 state that was over 0.1 eV lower (4% of a typical gap) at 10 of 195 charges, by up to 0.85 eV, though at none in a Mo or W dichalcogenide.", "definitions": "A defect counts as named while its guests stay near their sites and no other atom leaves its own by most of a bond. Other defects of the same atoms, such as swaps, weren't searched in full. Charge transition levels are thermodynamic, between the lowest shapes and spins found at each charge, and include the weakly screened energy of charging a sheet in vacuum. Of the band gaps, only the screened hybrid's and G₀W₀'s have that energy too, so a level just beyond another method's edge (a negative depth) can be inside a free sheet's gap. The screened hybrid's depths can be a few tenths of an eV too large, as its gap is mostly wider than G₀W₀'s and lacks spin–orbit coupling. A substrate or a dielectric would narrow the gap, and make donors and acceptors shallower. A carrier spreads over the cell if its mean weight on the outer half of the atoms is over 60% of that on all. A charge that is only such a carrier isn't counted, and a method that doesn't hold a charge has no value for its levels. A defect that is positive at mid-gap acts as a donor, and one that is negative as an acceptor, while a neutral one may still be a deep trap. There two charges are given where a level lies within 0.1 eV, and a neutral defect's spread carrier counts as given up. The screening length is 2π times the in-plane polarisability. One-electron levels are Kohn–Sham eigenvalues above that method's valence band, aligned by the far atoms with no charge correction. They're among the ten bands on either side of the last filled one, less those that spread over the cell. Without spin or spin–orbit coupling each holds two electrons. HSE06's solid reservoirs have r²SCAN+rVV10's cells, which are scaled to its own minimum unless they hold layers, chains or molecules. In a limit that is rich in one of the host's elements, the monolayer sets the other's, and no further compound is considered. A method in which the monolayer is unstable against its elements has no such limits. Heights count from the bent sheet, and nearest atoms are in Å from the defect's middle, with z along the normal. Moments are Hirshfeld's. A small v is a vacancy.", "notes": ["At the charge +2, r²SCAN+rVV10 didn't hold a further hole at the defect.", "At the charge +1, r²SCAN+rVV10 didn't hold a further hole at the defect.", "At the charge -1, r²SCAN+rVV10 didn't hold a further electron at the defect.", "At the charge -2, r²SCAN+rVV10 didn't hold a further electron at the defect."], "host_values": {"lattice_constants_Å": {"HSE06": [3.159], "r²SCAN+rVV10": [3.17], "rev-vdW-DF2": [3.173]}, "bonds_in_HSE06_Å": {"W–S": [2.4]}, "band_gap_eV": {"HSE06": 2.36, "screened hybrid": 2.93, "r²SCAN+rVV10": 1.97, "rev-vdW-DF2": 1.86, "r²SCAN+rVV10 with spin–orbit coupling": 1.71, "G₀W₀ from r²SCAN, on HSE06's structure": 2.7}, "valence_band_from_the_vacuum_eV": {"HSE06": -6.11, "screened hybrid": -6.43, "r²SCAN+rVV10": -5.95, "rev-vdW-DF2": -5.93, "r²SCAN+rVV10 with spin–orbit coupling": -5.72}, "static_screening_length_in_r²SCAN+rVV10_Å": 37.7, "formation_energy_eV_per_formula_unit": {"HSE06": -2.74, "r²SCAN+rVV10": -2.55, "rev-vdW-DF2": -2.49}}, "formation_energy_when_neutral_eV": {"from solid Se (P3_121) and α-S": {"HSE06": 0.4, "r²SCAN+rVV10": 0.46, "rev-vdW-DF2": 0.5}, "on the two limits": "They are lower bounds, since a guest's own compounds with the host's elements may form first, which can raise them by several eV.", "W-rich, with Se from solid Se (P3_121)": {"HSE06": -0.97, "r²SCAN+rVV10": -0.81, "rev-vdW-DF2": -0.74}, "S-rich, with Se from solid Se (P3_121)": {"HSE06": 0.4, "r²SCAN+rVV10": 0.46, "rev-vdW-DF2": 0.5}}, "charge_with_the_Fermi_level_at_mid_gap": {"HSE06": "0", "screened hybrid": "0", "r²SCAN+rVV10": "0", "rev-vdW-DF2": "0"}, "charges_stable_within_the_gap": {"HSE06": [0], "screened hybrid": [0]}, "charge_transition_levels": [], "agreement_of_the_methods": "HSE06, r²SCAN+rVV10 and rev-vdW-DF2 agree on the sign of the formation energy from the elements, and span 0.10 eV, or 20% of the largest. HSE06, screened hybrid, r²SCAN+rVV10 and rev-vdW-DF2 agree on its charge at mid-gap.", "states": [{"charge": 0, "method": "HSE06", "net_spin_μB": 0, "structure": "One Se lies 0.18 Å outwards from a site of S, with 3 W at 2.52 Å.", "Bader_charges_e": ["Se -0.52"], "one_electron_levels_in_the_gap_eV": {"HSE06": [], "r²SCAN+rVV10 with spin–orbit coupling": []}, "nearest_atoms": ["Se 0.00 0.00 1.76", "W 0.00 -1.84 0.04", "W -1.60 0.92 0.04", "W 1.60 0.92 0.04", "S 0.00 0.00 -1.49", "S 1.59 -2.76 1.58", "S 3.18 0.00 1.58", "S 1.59 2.76 1.58", "S -3.18 0.00 1.58", "S -1.59 -2.76 1.58", "S -1.59 2.76 1.58"]}], "run_times": ["r²SCAN+rVV10 single point in our DFT code (48 atoms): 13 s on 4 vCPUs (AMD EPYC).", "r²SCAN+rVV10 rough relaxations of the search, up to eight in turn, in our DFT code, 13 runs (48 atoms): 19 to 1,028 s each on 4 vCPUs (AMD EPYC, Intel Xeon).", "relaxations with a learned potential, and not DFT (48 atoms): 7 s on one shared H100.", "relaxations with the learned potential PET-MAD, and not DFT (48 atoms): 93 s on 16 vCPUs (AMD EPYC).", "r²SCAN+rVV10 single point in our DFT code, 3 runs (108 atoms): 21 to 27 s each on 16 vCPUs (AMD EPYC).", "r²SCAN+rVV10 relaxation in our DFT code, 7 runs (108 atoms): 30 to 175 s each on 16 vCPUs (AMD EPYC).", "HSE06 single point in our DFT code (108 atoms): 15 s on one H200.", "HSE06 relaxation in our DFT code (108 atoms): 13 s on one H200.", "HSE06 search for a lower electronic state in our DFT code (108 atoms): 40 s on one H200.", "r²SCAN+rVV10 search for a lower electronic state in our DFT code (108 atoms): 92 s on 16 vCPUs (AMD EPYC).", "screened hybrid single point in our DFT code (108 atoms): 20 s on one H200.", "screened hybrid single point with a search for a lower electronic state in our DFT code (108 atoms): 36 s on one H200.", "rev-vdW-DF2 single point in our DFT code (108 atoms): 19 s on 16 vCPUs (AMD EPYC).", "rev-vdW-DF2 relaxation with a search for a lower electronic state in our DFT code (108 atoms): 37 s on 16 vCPUs (AMD EPYC).", "r²SCAN+rVV10 spin–orbit single point in our DFT code (108 atoms): 9 s on one H200.", "r²SCAN+rVV10 spin–orbit single point with a search for a lower electronic state in our DFT code (108 atoms): 17 s on one H100."]}